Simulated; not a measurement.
{"material": "amorphous SiO₂/largely crystalline HfO₂ with an oxide layer of 75% V and 25% Y", "family": "dipole layers between amorphous silica and largely crystalline hafnia", "design": {"dopant": "V", "codopant": "Y", "share": 25}, "added_cations_1e14_per_cm2": {"V": 5.44, "Y": 1.81}, "method": "Learned potentials made this structure. NEP89 quenched the two films, and PET-MAD relaxed them, and then, with every mass set to 25 u, melted the middle of the stack at 5000 K, held it at 3200 K for 4.5 ps, cooled it to 1400 K in 9 ps and then to 100 K, and relaxed it. r²SCAN at 500 eV (PAW, Γ point, dipole correction) then relaxed it for up to 12 steps, towards 0.12 eV/Å. Atoms tagged 0 stayed where the potentials put them, and those tagged 2 moved as one body. The undoped stacks' and crystalline oxides' values were calculated beforehand in the DFT code, with the same PAW files. A threshold shift is the vacuum step of a blank, which is the same stack with a layer of HfO₂, less this stack's.", "check_against_measurements": "This method missed its check: for six elements, differences between mean shifts were 0.32 V off, where 0.25 was allowed and predicting no change gives 0.44. That supports a large change's direction, and not its size. The other quantities are unchecked. No measured shift was compared for V. Measured with Y alone, in other stacks: −0.14 V for 0.1 nm of its oxide, and −0.22 V for 0.7 nm (Zheng et al., IEEE Transactions on Electron Devices, 2022).", "limits": "There is no silicon channel, gate metal or fixed charge, and the layer was put at the interface by hand. The potentials have no explicit long-range electrostatics. PET-MAD's energies favour large dipoles more than r²SCAN's do, so it probably exaggerates differences between layers. The slab's free faces can set its gap. The melt's height is fixed by an assumed volume for each oxide, which the added thickness mostly repeats.", "note": "This is one small glass. Its step scatters from glass to glass by 0.6 to 1.2 V, depending on the layer, so only the mean of many is a prediction. A state's shares are as the DFT code divides it among the atoms, and another division would give other shares.", "zero_of_the_shifts": "The blank only adds HfO₂ to HfO₂, which should shift nothing, yet its vacuum step lies 0.26 ± 0.05 V from that of the stack with no layer, for an unknown cause. So the zero of these shifts is unsure by about that much, and those from the blank were mostly more negative than the measured ones.", "threshold_shift_of_all_cells_V": {"mean": -0.318, "standard_error": 0.074, "cells": 126, "mean_from_the_stack_with_no_layer": -0.05}, "r2SCAN": {"vacuum_step_hafnia_less_silica_eV": -2.096, "slab_gap_eV": 1.768, "highest_filled_state_shares": {"O": 0.95, "Si": 0.03, "Hf": 0.01, "V": 0.01, "Y": 0.01}, "lowest_empty_state_shares": {"O": 0.24, "Si": 0.0, "Hf": 0.03, "V": 0.73, "Y": 0.0}, "threshold_shift_V": 0.596, "largest_force_left_eV_per_angstrom": 0.106, "dopants": {"V": {"effective_coordination_number": 4.17, "oxygen_bond_angstrom": 1.758, "share_of_its_oxygens_on_Si": 0.11, "share_of_its_oxygens_on_Hf": 0.74}, "Y": {"effective_coordination_number": 4.84, "oxygen_bond_angstrom": 2.255, "share_of_its_oxygens_on_Si": 0.27, "share_of_its_oxygens_on_Hf": 0.45}}, "Si_O_Si_bridges": 43, "oxygens_on_one_Si": 10, "O_O_bonds": 0}, "structure_from_the_learned_potentials": {"cell_angstrom": [10.5, 10.5, 30.0], "elements": "O Si O O O O Si O O O Si O O O Si O O Si O Si O Si O O O Si O Si Si O Si Si O O O O Si O O O O O Si O O O O O Si Si Si Si O O O O O O O O Si O O Si Si Si O O Si O Si O O Hf O Hf Hf Hf Hf O Hf O Hf Hf O O Hf O Hf O Hf O Hf O O Hf O O O Hf O Hf O O O O O O O O O O Hf O O O O O O O O O O O Hf Hf Hf O Hf O O Hf O O O O Hf O Hf O Hf O O O V O V O O Y O O O Y O O V V O O O O O V V O O O O O", "tags": "01010000100110100100010101110100001000111101111011010101101111101001001111221122122112121211222211111221222112212122211112221221111212111222212111111111111111111111111111", "positions_angstrom": [[2.121, 7.28, 5.318], [5.508, 1.655, 13.428], [10.264, 1.556, 8.053], [5.852, 3.209, 13.155], [2.691, 8.242, 7.808], [8.355, 8.876, 6.873], [4.831, 10.38, 6.202], [0.05, 10.174, 6.093], [0.847, 1.193, 16.621], [6.27, 8.581, 8.441], [0.687, 0.964, 6.83], [2.942, 9.384, 11.596], [1.534, 2.661, 9.928], [10.127, 7.461, 5.69], [2.976, 7.904, 10.902], [0.096, 8.623, 8.105], [5.405, 4.219, 6.468], [5.732, 7.166, 9.414], [1.073, 3.748, 7.658], [0.381, 2.865, 8.813], [3.674, 9.359, 5.624], [9.23, 3.4, 11.292], [3.021, 3.514, 5.795], [9.403, 1.258, 14.422], [0.8, 4.905, 5.334], [6.533, 4.486, 13.967], [8.072, 4.296, 14.389], [4.695, 1.819, 16.323], [0.868, 6.426, 5.902], [5.586, 4.697, 15.294], [1.425, 3.586, 6.083], [3.498, 0.993, 8.425], [4.831, 1.484, 5.728], [4.603, 10.494, 7.794], [2.177, 1.465, 12.13], [6.742, 6.724, 6.711], [9.913, 8.779, 6.643], [4.023, 2.496, 8.027], [3.473, 0.774, 9.977], [2.56, 4.144, 11.912], [2.414, 8.354, 16.009], [8.46, 4.807, 11.495], [6.857, 8.356, 6.955], [4.382, 7.721, 10.1], [2.88, 6.805, 12.03], [9.598, 3.386, 9.695], [6.459, 5.742, 12.903], [1.055, 6.288, 7.521], [2.297, 5.518, 12.792], [7.597, 6.164, 11.827], [1.317, 7.613, 8.411], [8.94, 8.562, 13.412], [0.813, 2.128, 5.68], [6.884, 6.781, 10.483], [2.126, 0.716, 7.572], [5.639, 4.179, 18.782], [7.985, 3.0, 18.604], [6.137, 9.443, 5.959], [8.453, 2.081, 11.904], [1.65, 7.58, 9.979], [3.321, 0.46, 11.539], [0.141, 3.236, 12.111], [3.311, 5.471, 14.044], [5.452, 5.758, 7.082], [8.415, 0.961, 13.1], [3.242, 7.932, 6.29], [4.287, 6.706, 6.475], [4.711, 0.859, 12.263], [4.372, 2.923, 6.484], [5.309, 5.519, 8.688], [1.63, 2.884, 11.54], [0.051, 8.502, 13.89], [10.174, 9.251, 16.435], [7.896, 6.122, 19.307], [2.535, 3.404, 22.661], [4.285, 4.818, 23.146], [3.654, 4.833, 15.783], [9.417, 3.351, 20.515], [4.285, 10.065, 23.16], [6.039, 5.93, 22.866], [6.026, 8.432, 20.488], [9.534, 3.4, 22.664], [0.785, 4.816, 23.146], [2.486, 8.387, 20.523], [0.589, 5.128, 17.944], [2.535, 0.678, 22.864], [9.459, 8.599, 20.502], [4.284, 8.692, 24.632], [1.386, 3.08, 17.45], [7.781, 3.443, 24.619], [4.095, 0.469, 19.181], [4.376, 0.53, 17.199], [9.536, 2.15, 24.248], [2.534, 8.652, 22.676], [4.282, 3.446, 24.617], [0.786, 10.064, 23.16], [0.536, 7.259, 20.441], [4.215, 1.935, 20.802], [2.393, 1.783, 18.951], [4.236, 5.832, 19.377], [6.912, 0.89, 13.682], [7.787, 4.816, 23.15], [0.785, 6.25, 24.677], [7.749, 9.876, 20.984], [4.286, 1.007, 24.677], [6.032, 3.406, 22.662], [6.033, 8.653, 22.677], [0.956, 4.442, 20.968], [7.563, 4.536, 20.894], [0.786, 1.006, 24.678], [0.788, 3.444, 24.617], [5.345, 8.43, 16.239], [2.535, 7.397, 24.256], [4.304, 4.498, 20.974], [7.791, 6.25, 24.68], [9.535, 0.673, 22.869], [6.037, 0.678, 22.866], [4.243, 7.25, 20.846], [2.13, 10.011, 19.265], [8.833, 7.76, 18.615], [0.755, 9.698, 21.109], [9.536, 5.928, 22.862], [9.533, 8.65, 22.675], [4.285, 6.251, 24.676], [6.036, 3.025, 20.586], [7.784, 10.064, 23.162], [6.036, 2.154, 24.247], [7.797, 7.354, 20.923], [2.619, 3.087, 20.614], [8.436, 0.606, 17.142], [5.922, 1.484, 19.217], [2.536, 2.154, 24.246], [2.58, 4.328, 18.992], [2.534, 5.93, 22.861], [3.603, 2.975, 16.742], [8.037, 8.54, 14.735], [7.751, 0.658, 19.233], [7.786, 1.005, 24.682], [9.537, 7.396, 24.256], [0.785, 8.691, 24.632], [6.037, 7.399, 24.257], [4.339, 9.77, 20.903], [7.78, 8.69, 24.633], [0.965, 1.721, 21.112], [0.976, 5.612, 19.471], [3.984, 8.72, 18.535], [3.919, 8.084, 16.939], [2.4, 6.758, 19.234], [9.77, 10.415, 19.354], [10.138, 4.817, 14.825], [6.206, 2.456, 16.575], [3.947, 6.271, 17.19], [1.638, 4.18, 15.805], [7.855, 8.84, 16.811], [8.819, 9.979, 12.584], [6.639, 9.521, 18.773], [9.716, 1.391, 16.152], [6.878, 3.75, 17.582], [10.494, 2.401, 19.003], [4.573, 1.523, 14.75], [0.782, 5.619, 13.258], [8.589, 7.313, 12.42], [9.753, 3.051, 16.433], [0.608, 8.225, 15.539], [0.841, 0.699, 19.747], [7.617, 5.255, 17.342], [5.994, 6.829, 19.113], [7.899, 1.995, 20.836], [10.479, 6.738, 15.908], [9.612, 5.216, 19.763]]}, "structure_after_r2SCAN": {"cell_angstrom": [10.5, 10.5, 30.0], "elements": "O Si O O O O Si O O O Si O O O Si O O Si O Si O Si O O O Si O Si Si O Si Si O O O O Si O O O O O Si O O O O O Si Si Si Si O O O O O O O O Si O O Si Si Si O O Si O Si O O Hf O Hf Hf Hf Hf O Hf O Hf Hf O O Hf O Hf O Hf O Hf O O Hf O O O Hf O Hf O O O O O O O O O O Hf O O O O O O O O O O O Hf Hf Hf O Hf O O Hf O O O O Hf O Hf O Hf O O O V O V O O Y O O O Y O O V V O O O O O V V O O O O O", "tags": "01010000100110100100010101110100001000111101111011010101101111101001001111221122122112121211222211111221222112212122211112221221111212111222212111111111111111111111111111", "positions_angstrom": [[2.121, 7.28, 5.318], [5.491, 1.519, 13.331], [10.264, 1.556, 8.053], [5.814, 3.084, 13.101], [2.691, 8.242, 7.808], [8.355, 8.876, 6.873], [4.831, 10.38, 6.202], [0.05, 10.174, 6.093], [0.788, 0.992, 16.473], [6.27, 8.581, 8.441], [0.687, 0.964, 6.83], [2.909, 9.323, 11.616], [1.513, 2.63, 9.939], [10.127, 7.461, 5.69], [2.975, 7.865, 10.884], [0.096, 8.623, 8.105], [5.405, 4.219, 6.468], [5.719, 7.154, 9.4], [1.073, 3.748, 7.658], [0.381, 2.865, 8.813], [3.674, 9.359, 5.624], [9.208, 3.322, 11.259], [3.021, 3.514, 5.795], [9.397, 1.083, 14.274], [0.8, 4.905, 5.334], [6.519, 4.321, 13.94], [8.053, 4.084, 14.342], [4.596, 1.58, 16.19], [0.868, 6.426, 5.902], [5.589, 4.458, 15.303], [1.425, 3.586, 6.083], [3.498, 0.993, 8.425], [4.831, 1.484, 5.728], [4.603, 10.494, 7.794], [2.149, 1.402, 12.141], [6.742, 6.724, 6.711], [9.913, 8.779, 6.643], [4.023, 2.496, 8.027], [3.387, 0.721, 9.959], [2.572, 4.055, 11.914], [2.369, 8.178, 15.872], [8.386, 4.689, 11.483], [6.857, 8.356, 6.955], [4.371, 7.732, 10.065], [2.944, 6.717, 11.971], [9.599, 3.388, 9.682], [6.447, 5.625, 12.934], [1.055, 6.288, 7.521], [2.348, 5.455, 12.753], [7.544, 6.057, 11.813], [1.317, 7.613, 8.411], [8.932, 8.453, 13.293], [0.813, 2.128, 5.68], [6.83, 6.726, 10.505], [2.126, 0.716, 7.572], [5.507, 3.953, 18.592], [7.848, 2.822, 18.412], [6.137, 9.443, 5.959], [8.46, 1.964, 11.803], [1.64, 7.559, 9.981], [3.279, 0.395, 11.513], [0.114, 3.19, 12.118], [3.363, 5.401, 14.012], [5.452, 5.758, 7.082], [8.393, 0.817, 12.965], [3.242, 7.932, 6.29], [4.287, 6.706, 6.475], [4.717, 0.778, 12.132], [4.372, 2.923, 6.484], [5.309, 5.519, 8.688], [1.612, 2.822, 11.545], [0.031, 8.414, 13.777], [10.145, 9.071, 16.34], [7.794, 5.897, 19.17], [2.414, 3.178, 22.489], [4.164, 4.592, 22.975], [3.617, 4.628, 15.702], [9.311, 3.122, 20.351], [4.164, 9.84, 22.988], [5.918, 5.704, 22.695], [5.919, 8.219, 20.314], [9.413, 3.175, 22.493], [0.664, 4.59, 22.975], [2.369, 8.16, 20.36], [0.481, 4.952, 17.774], [2.414, 0.452, 22.692], [9.342, 8.387, 20.331], [4.163, 8.466, 24.46], [1.305, 2.871, 17.289], [7.66, 3.217, 24.448], [3.972, 0.248, 19.026], [4.258, 0.277, 17.047], [9.415, 1.924, 24.077], [2.413, 8.426, 22.505], [4.161, 3.22, 24.446], [0.665, 9.838, 22.988], [0.427, 7.04, 20.297], [4.099, 1.726, 20.638], [2.267, 1.556, 18.809], [4.129, 5.632, 19.226], [6.9, 0.766, 13.571], [7.666, 4.59, 22.978], [0.664, 6.024, 24.506], [7.638, 9.666, 20.811], [4.165, 0.781, 24.505], [5.911, 3.18, 22.491], [5.912, 8.428, 22.505], [0.859, 4.236, 20.799], [7.449, 4.315, 20.731], [0.665, 0.78, 24.507], [0.667, 3.219, 24.446], [5.293, 8.217, 16.083], [2.414, 7.171, 24.084], [4.182, 4.281, 20.806], [7.67, 6.024, 24.508], [9.414, 0.447, 22.697], [5.916, 0.453, 22.694], [4.128, 7.041, 20.697], [2.007, 9.77, 19.096], [8.779, 7.52, 18.482], [0.634, 9.502, 20.936], [9.416, 5.702, 22.69], [9.412, 8.424, 22.504], [4.164, 6.026, 24.504], [5.92, 2.81, 20.401], [7.663, 9.838, 22.99], [5.915, 1.928, 24.076], [7.694, 7.145, 20.766], [2.509, 2.875, 20.45], [8.368, 0.411, 16.976], [5.803, 1.239, 19.074], [2.415, 1.929, 24.074], [2.455, 4.115, 18.817], [2.413, 5.705, 22.69], [3.506, 2.731, 16.611], [8.008, 8.461, 14.597], [7.632, 0.452, 19.04], [7.665, 0.779, 24.51], [9.416, 7.171, 24.084], [0.664, 8.466, 24.46], [5.916, 7.173, 24.086], [4.226, 9.559, 20.742], [7.66, 8.464, 24.462], [0.838, 1.512, 20.955], [0.859, 5.405, 19.306], [3.943, 8.509, 18.402], [3.871, 7.9, 16.791], [2.291, 6.553, 19.073], [9.667, 10.213, 19.178], [10.137, 4.656, 14.666], [6.105, 2.177, 16.476], [3.876, 6.087, 17.07], [1.596, 4.002, 15.668], [7.825, 8.609, 16.672], [8.784, 9.842, 12.427], [6.594, 9.278, 18.59], [9.658, 1.199, 16.008], [6.758, 3.576, 17.374], [10.384, 2.196, 18.841], [4.51, 1.319, 14.609], [0.837, 5.584, 13.215], [8.601, 7.156, 12.375], [9.7, 2.859, 16.292], [0.569, 8.063, 15.418], [0.728, 0.479, 19.593], [7.502, 5.096, 17.203], [5.894, 6.596, 18.987], [7.796, 1.781, 20.644], [10.407, 6.58, 15.752], [9.512, 4.983, 19.603]]}, "run_times": ["melt and quench of 2 cells with the learned potential PET-MAD, 64 runs (170 atoms): 2,615 to 6,395 s each on 4 vCPUs (AMD EPYC, Intel Xeon).", "r²SCAN relaxation, 128 runs (170 atoms): 99 to 728 s each on 16 vCPUs (AMD EPYC, Intel Xeon).", "HSE06 single point, 4 runs (170 atoms): 606 to 1,028 s each on 16 vCPUs (AMD EPYC, Intel Xeon)."]}